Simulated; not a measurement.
{"formula": "HfVSi", "space_group": "P4/nmm", "property": "surface energy and work function", "of": {"face": "(0 0 1)", "termination": "Hf, with Si at 0.81 Å beneath it as cut"}, "method": {"name": "r²SCAN on a slab", "program": "dft", "known_error": "In our r²SCAN tests, work functions were 0.2 eV too low on average and up to 0.7 (37 faces of 16 crystals), and five elements' mean surface energies within 21% of measurement; compounds' are untested."}, "notes": ["The surface stress is rough: in our test on one face of a metal, it went from 0.8 to 1.9 N/m with the mesh and the thickness.", "The cut breaks 30.1 Hf–Hf (3.26 Å) and 15.1 Hf–Si (2.80 Å) bonds per nm², for the two new faces together.", "The slab is bare and stoichiometric. A learned potential (PET-OMat) chose its cut and starting positions, from which r²SCAN relaxed it. A reconstruction may have been missed, and no other thickness was tried.", "The values leave out spin–orbit coupling."], "caution": "The crystal's structure or ground state is in some doubt; see the notes after the results.", "structure": {"origin_choice": 2, "cell": {"a": 3.645, "c": 7.151}, "sites": [["Hf", "2c", 0.25, 0.25, 0.3607], ["V", "2a", 0.75, 0.25, 0], ["Si", "2c", 0.25, 0.25, 0.753]], "relaxed_in": "r²SCAN", "starting_structure": "a calculated one from the Materials Project", "slab": {"atoms": 12, "thickness_A": 14.3, "surface_cell": {"a": 3.65, "b": 3.65, "gamma": 90.0}}}, "values": {"surface_energy_J_per_m2": 2.44, "work_function_eV": 2.94, "tensile_surface_stress_averaged_over_directions_N_per_m": -1.2, "outer_atoms_move_out_from_slab_middle_A": {"Hf": -0.2}}, "ground_state": {"method": "r²SCAN", "program": "dft", "energy_above_hull_meV_per_atom": 0, "magnetic_order": "none"}, "notes_on_the_results": {"notes": ["The remaining notes are on the crystal's structure and ground state.", "Learned potentials relaxed some other structures of this formula and put them higher, and DFT didn't calculate them, so one may still be lower."]}, "run_times": {"this_property": ["The learned potential PET-OMat, first guess at the structure, which DFT may not use (6 atoms): 7 s on 4 vCPUs (AMD EPYC).", "The learned potential PET-OMat, screening and relaxations of candidate slabs, 3 runs (at most 112 atoms): from 40 s (1 face) to 2.0 min (12 faces) on 16 vCPUs (AMD EPYC), summing to 3.4 min.", "r²SCAN relaxation in a fixed cell, 4 runs (cell with vacuum): from 9 s (12 atoms, 100 k-points, 5 steps) to 5.1 min (60 atoms, 30 k-points, 6 steps) on 16 vCPUs (AMD EPYC), summing to 7.2 min.", "r²SCAN single point, 4 runs: from 16 s (6 atoms, 2,250 k-points) to 32 s (6 atoms, 2,100 k-points) on 4 vCPUs (AMD EPYC), summing to 96 s.", "r²SCAN single point, 4 runs: from 23 s (12 atoms, 1,200 k-points) to 4.2 min (60 atoms, 60 k-points, cell with vacuum) on 16 vCPUs (AMD EPYC), summing to 6.4 min.", "Together these used 4.6 vCPU-hours.", "These runs were for 4 cuts of its faces together."]}}